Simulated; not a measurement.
{"formula": "YbAsS", "space_group": "Pnma", "property": "magnetic ground state among collinear orders", "method": {"name": "r²SCAN", "program": "dft", "known_error": "On compounds of Ce, Yb and the actinides in our tests, it told rightly whether a magnet has a net moment or is an antiferromagnet in 29 of 41, and gave moments to 30 of 43 that have no magnetic order."}, "notes": ["The moments are spins alone, and a site's is that within a sphere whose radius is about 0.4 of its atom's shortest bond.", "r²SCAN binds trivalent Yb too weakly, by about 0.6 eV for each Yb atom beyond its usual error, and divalent YbCl₂ by 0.4, in our tests against measurement. It also puts Yb's filled 4f levels too high, which narrows the gap of a compound of divalent Yb or closes it.", "r²SCAN can give a metal moments that are too large, or that the real one lacks, and can choose the wrong order."], "caution": "Some of these results are doubtful; see the notes after them.", "structure": {"cell": {"a": 17.472, "b": 3.79, "c": 3.913}, "sites": [["Yb", "4c", 0.1575, 0.25, 0.2809], ["As", "4c", 0.006, 0.25, 0.698], ["S", "4c", 0.3169, 0.25, 0.287]], "relaxed_in": "r²SCAN", "starting_structure": "a calculated one from the Materials Project"}, "values": {"magnetic_order": "antiferromagnetic", "kind_of_order_is_decided_in_this_method": false, "net_moment_μB_per_formula_unit": 0.0, "site_moments_μB": {"Yb": [0.47, -0.47]}, "list_of_orders": [{"order": "parallel spins", "energy_meV_per_magnetic_atom": 0}, {"order": "the ground state's order (spins opposed in none of the Yb–Yb pairs at 3.79 Å, none at 3.91 Å, none at 4.23 Å, none at 5.44 Å and all at 6.06 Å)", "energy_meV_per_magnetic_atom": 0.4}, {"order": "spins opposed in all of the Yb–Yb pairs at 3.79 Å, none at 3.91 Å, half at 4.23 Å, all at 5.44 Å and half at 6.06 Å", "energy_meV_per_magnetic_atom": 1.1}, {"order": "spins opposed in none of the Yb–Yb pairs at 3.79 Å, none at 3.91 Å, all at 4.23 Å, none at 5.44 Å and all at 6.06 Å", "energy_meV_per_magnetic_atom": 1.3}]}, "ground_state": {"method": "r²SCAN", "program": "dft", "energy_above_hull_meV_per_atom": 103}, "notes_on_the_results": {"notes": ["By their coarse meshes of k-points, the list's energies can be several meV off.", "The magnetic order is undecided, since the lowest states are too close to rank with confidence. One of them has a net moment of 0.5 μB per formula unit, and the values are for another. Spins are parallel out to 5.45 Å, and opposed in all of the Yb–Yb pairs at 6.07 Å and in all at 6.22 Å. The spins form (100) layers 3.2 to 5.5 Å apart, two up and two down. The pairs that S bridges at over 140° are Yb–S–Yb at 5.45 Å (161°), all parallel.", "This is the lowest state found from 11 collinear starts. The list's distances and energies, per Yb, are from rougher runs with fewer k-points, on the structure relaxed from parallel spins. With the two compared states relaxed and with the full k-points, this state lies 0.9 meV per Yb below parallel spins. The list leaves out further states, from +1.4 up.", "Its bands and formation energy have no values with spin–orbit coupling, since the further runs for that didn't find the crystal's magnetic state again.", "The sizes of their spin moments in μB with the coupling, and in brackets without it, are: Yb 0.36 (0.47), net 0.00 (0.49) per formula unit.", "With an open 4f shell on Yb, the crystal may really have a gap: in our tests r²SCAN left none in NaYbS₂, to which HSE06 gave 2.2 eV."]}}